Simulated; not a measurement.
{"formula": "CsCaCl3", "space_group": "Pm-3m", "property": "an insulator's optical gap, which is its quasiparticle gap less the exciton's binding", "method": {"name": "G₀W₀ with the Bethe–Salpeter equation, starting from the crystal as relaxed in r²SCAN+rVV10", "program": "dft", "as_run": ["Optical gap by G₀W₀ and the Bethe–Salpeter equation, in the DFT code, from r²SCAN's states on its structure from r²SCAN+rVV10. Spin–orbit coupling, phonons and the ions' screening are left out."], "by_quantity": ["optical gap: G₀W₀ and the Bethe–Salpeter equation, for the lowest exciton, which may be dark or indirect; estimated for the indirect exciton, with the direct one at 7.95 eV"], "in_general": "The lowest singlet exciton's binding energy is taken off G₀W₀'s gap from r²SCAN, which copper can make 1 eV too low. Spin–orbit coupling, phonons and the ions' screening are left out. The result missed 45 measured optical gaps above 3 eV by 0.4 eV on average, against HSE06's 0.8. It was 0.3 eV too high in d⁰ and f⁰ oxides under 5 eV, probably partly because our basis is incomplete, and averaged 0.3 too low above 5 eV. The DFT code calculates the quasiparticle levels and solves the equation. Our own scripts extrapolate both in k-points and basis, subtract the binding from the gap, and use the Wannier–Mott formula for an exciton that is too wide.", "caveats": ["No parameter was fitted to measurement, but r²SCAN is G₀W₀'s usual start here because it came nearest to measured gaps in tests, which may have included this crystal."]}, "notes": ["Optical gap by G₀W₀ and the Bethe–Salpeter equation, in the DFT code, from r²SCAN's states on its structure from r²SCAN+rVV10. Spin–orbit coupling, phonons and the ions' screening are left out."], "values": {"optical_gap_by_G₀W₀_and_the_Bethe–Salpeter_equation_in_eV": "7.74 (estimated for the indirect exciton, with the direct one at 7.95 eV)", "energy_of_the_lowest_direct_exciton_by_G₀W₀_and_the_Bethe–Salpeter_equation_in_eV": 7.95, "excess_of_the_least_direct_gap_over_the_band_gap_by_G₀W₀_before_the_exciton_in_eV": 0.21, "binding_energy_of_the_exciton_that_the_optical_gap_counts_in_eV": 0.8, "band_gap_by_G₀W₀_before_the_exciton_in_eV": 8.54, "is_found_to_have_a_dark_or_weak_lowest_exciton_with_no_bright_line_within_0.4_eV_(counted_as_no_if_its_brightness_isn't_calculated)": false}, "structure": {"cell": {"a": 5.367}, "sites": [["Cs", "1a", 0, 0, 0], ["Ca", "1b", 0.5, 0.5, 0.5], ["Cl", "3c", 0, 0.5, 0.5]], "relaxed_in": "r²SCAN+rVV10", "starting_structure": "the ideal cubic perovskite, at the Materials Project's calculated volume"}, "notes_on_the_results": {"notes": ["Band gap by G₀W₀: 8.54 eV, indirect, from R to Γ. The least direct gap is 8.75 eV, at Γ.", "G₀W₀ changes the order of r²SCAN's bands near the gap, so the lowest exciton isn't the one that r²SCAN's bands give, which is bound by 1.35 eV. On G₀W₀'s own levels, with an electronic permittivity of 2.44 in the random-phase approximation, the equation binds the lowest one by 0.80 eV below the least direct gap. That is from one coarse k-mesh, which tends to bind too strongly, and the exciton's brightness isn't known.", "Optical gap: 7.74 eV, with a numerical error of about 0.21 eV. That is an estimate of the indirect exciton's energy. Only the direct exciton is calculated, which lies at 7.95 eV, and the indirect one is taken to be bound as strongly. A compact exciton gains less from an indirect gap, so the real edge may lie somewhat higher. Light makes an indirect exciton only with a phonon, so absorption begins weakly."], "on_the_method": {"caveats": ["On G₀W₀'s own levels, with an electronic permittivity of 2.44 in the random-phase approximation, the equation binds the lowest one by 0.80 eV below the least direct gap. That is from one coarse k-mesh, which tends to bind too strongly, and the exciton's brightness isn't known.", "Optical gap: 7.74 eV, with a numerical error of about 0.21 eV. That is an estimate of the indirect exciton's energy."], "uncertainty_of_the_calculation": {"optical gap": "0.21 eV"}}}, "run_times": {"this_calculation": ["G₀W₀@r²SCAN quasiparticle energies with their ground state, 5 runs (5 atoms): from 12 s (2 k-points, 371 bands, 100 eV screening cutoff) to 28 s (2 k-points, 1,491 bands, 260 eV screening cutoff) on 4 vCPUs (AMD EPYC), summing to 1.7 min.", "G₀W₀@r²SCAN quasiparticle energies with their ground state (5 atoms, 2 k-points, 2,828 bands, 400 eV screening cutoff): 18 s on 16 vCPUs (AMD EPYC).", "r²SCAN+rVV10 single point with band energies (5 atoms, 54 k-points, bands at 3 k-points): 7 s on 4 vCPUs (AMD EPYC).", "r²SCAN single point, 2 runs (5 atoms): 4 s (256 k-points) and 7 s (54 k-points) on 4 vCPUs.", "r²SCAN single point with band energies, 4 runs (5 atoms): from 6 s (54 k-points, bands at 36 k-points) to 15 s (256 k-points, bands at 53 k-points) on 4 vCPUs (AMD EPYC), summing to 39 s.", "r²SCAN DFPT permittivity and Born charges with their ground state (5 atoms, 5×5×5 k-mesh): 19 s on 4 vCPUs (AMD EPYC).", "BSE@r²SCAN singlet and triplet excitons with their ground state and RPA screening, 5 runs (5 atoms): from 3 s (32 k-points, 9 valence and 12 conduction bands, 124 empty bands in the screening, 50 eV screening cutoff) to 13 s (4×4×4 k-mesh, 9 valence and 12 conduction bands, 124 empty bands in the screening, 50 eV screening cutoff) on 16 vCPUs, summing to 42 s.", "BSE@G₀W₀@r²SCAN singlet exciton with its quasiparticle energies and ground state (5 atoms, 4×4×4 k-mesh, 9 valence and 12 conduction bands, 351 empty bands in the screening, 100 eV screening cutoff): 58 s on 16 vCPUs (AMD EPYC).", "Together these used 43 vCPU-minutes."]}}